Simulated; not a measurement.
{"formula": "TaCrGa", "space_group": "Imma", "property": "altermagnetism and spin splitting", "method": {"name": "r²SCAN", "program": "dft", "known_error": "Its classing of a given order agreed with a second analysis for all 137 antiferromagnets in our tests, so it is as sure as the calculated order and structure."}, "notes": ["The values leave out spin–orbit coupling.", "The remaining notes are on the crystal's structure and ground state.", "r²SCAN puts the magnetic metals Cr, Fe and Co too low in energy beside many of their compounds, so one that has been made can seem unstable, most of all where that element is among its competing phases.", "r²SCAN can give a metal moments that are too large, or that the real one lacks, and can choose the wrong order."], "values": {"is_altermagnet": false, "largest_spin_moment_within_a_sphere_μB": 2.24, "best_other_order_less_best_altermagnet_meV_per_magnetic_atom": -115}, "structure": {"cell": {"a": 4.926, "b": 5.096, "c": 7.099}, "sites": [["Ta", "4e", 0, 0.25, 0.629], ["Cr", "4c", 0.25, 0.25, 0.25], ["Ga", "4a", 0, 0, 0]], "relaxed_in": "r²SCAN", "starting_structure": "a calculated one from the Alexandria database"}, "ground_state": {"method": "r²SCAN", "program": "dft", "energy_above_hull_meV_per_atom": 77, "magnetic_order": "antiferromagnetic"}, "notes_on_the_results": {"notes": ["In the calculated order, spins are opposed in all of the Cr–Cr pairs at 2.46 Å. The real crystal's pattern can be another.", "It isn't an altermagnet, since a translation takes one spin's atoms to the other's, which makes the two spins' bands the same at every k-point. Of the orders that were searched, the best altermagnet lies 115 meV per Cr higher. That compares the best order of each sort on the structure and k-points of the search's rougher runs, and so leaves out what each gains by relaxing."]}}